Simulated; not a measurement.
{"film": "Rh", "face": "Rh(111)", "precursor": "RhCl3", "co_reactants": ["chd"], "abbreviations": {"chd": "1,3-cyclohexadiene, C6H8", "C6H6": "benzene, C6H6"}, "about": "A calculated cycle of thermal atomic layer deposition (ALD), in growth on one face of the film itself, so it says nothing of nucleation on another material. Its values are calculated, and use a measurement only where they say so. The precursor and the process may never have been tried, and volatility wasn't calculated. * marks an adsorbed species, (g) a gas and (s) a solid. Formulas show which atoms are joined, and no multiple bonds.", "caveat": "In rev-vdW-DF2's tests of this slab with Cl, CO and an adatom, a finer k-mesh than the energies' moved an energy of adsorption by up to 0.01 eV (0.6%), a wider cell (where the site was the same) by 0.04 eV (2.1%), and more held layers by 0.06 eV (3.0%), where the percentages are of those energies' mean size. The clean slab has no moment in rev-vdW-DF2, but r²SCAN+rVV10 has a magnetic state that is 3 meV an atom lower, which isn't used.", "series": ["Thermal ALD on Rh(111) with chd, in which the metal's precursor changes", "Thermal ALD on Rh(111) from RhCl3, in which the co-reactant changes", "Thermal ALD from RhCl3 and chd, in which the film or its face changes"], "conditions": "RhCl3 at 10 Pa for 2 s, then chd at 100 Pa for 10 s, each followed by 5 s in vacuum. Single RhCl3 units are in equilibrium with larger molecules, which are taken to land as such units with no barrier.", "method": {"slab": "The slab was cut from the crystal at rev-vdW-DF2's lattice (a = 3.811 Å), and is 6.6 Å thick, with its lowest 50% of atoms held.", "dft": "Plane-wave PAW DFT in our DFT code. Each adsorbed fragment and each step was calculated alone on a slab about 11 to 14 Å wide. Learned potentials proposed poses and paths, and rev-vdW-DF2 gave the structures and the adsorbates' harmonic vibrations. r²SCAN+rVV10, optB88-vdW and RPBE are single points on those. optB88-vdW is close kin to rev-vdW-DF2, so their agreement shows little. RPBE has no dispersion, and can leave a molecule unbound on those structures, which acts as a false barrier to its landing, so its kinetics means little for bulky precursors.", "network": "The steps were listed by rule: the loss of each ligand, the scissions of small fragments, chosen transfers of H and of ligands, and the ways to volatile products. A step outside that list may be faster. A metal complex or silane that any of our cycles doses is taken only in the pose in which it lands, even where a step makes it on the face. Some have a form that is lower by 0.2 to about 2 eV, so such a step can be far too slow. A larger ligand breaks down only by the one or two routes that a rough search with the learned potential PET-MAD found easiest, and takes H in one order. That choice matters: for one Ru precursor, adding other cycles' carbon fragments cut the growth 7 to 600 times, and the precursor's own deposition thousands of times.", "rates": "Harmonic transition-state theory, on the adsorbates' own modes less a saddle's lowest, with those under 50 cm⁻¹ raised to that, and ideal gases with their full entropy. There's no tunnelling, and equivalent paths count once. Diffusion and a molecule's landing in its adsorbed state are assumed to have no barrier. An atom joins or leaves a solid, with no barrier, as a bare adatom. On a flat face a lone one usually lies well above the solid, so the last ligand may leave more easily at a real step or island. A metal atom can also do so with one of the face's O, as at a kink, and in a further run with one halogen. Either can give etching, which may or may not be real. Where DFT's layers of a compound film's own elements, or of Al or Zn, gather into islands, atoms also pass straight between those and the solids, which can speed etching as well as growth, though a step's values are a lone adatom's. Other atoms first have to leave theirs.", "simulation": "Our own mean-field rate equations, with 15 sites a nm² and nothing fitted to measurements, ran from the clean face for up to 100 cycles. Residues can go on building up for thousands, so even a growth that isn't marked as still changing may later fall, or stop. By-products never return, one with a metal, Si or B but no C or H leaves no faster than its vapour pressure in that functional allows (where it isn't also a reactant, and the calculated solids and 100 Pa of O2 can make it up; RPBE's is often many powers of ten above the others', and can give false etching), and the face keeps its structure. In a cycle, residues stay on top and block the face, and a solid that their chemical potentials favour is only noted. The precursor was also run by itself, on the steps that all its cycles on this face share, and once more with its metal's carbides, nitrides, oxides and phosphides free to grow and one atomic layer of the film within reach. Any carbon of its own can also become graphite, with no barrier, in a third such run, and in no other. In those three its own O, and its N except on a nitride, are crowded as its other fragments are. No other solid has a surface of its own, so the model can miss the growth of an oxide that ends a real window. The cycles ended sooner only where they repeated exactly, or were very slow to integrate. Any others are marked as still changing if their deposit varied by over 5% plus 0.005 atoms a nm² in the last 30, unless they swing. A swing's mean can depend on the time steps. Bare foreign adatoms that are under 1e-20 a site name no solid, unless the face also holds islands of them, or bare carbon chains.", "crowding": "A fragment's binding weakens as in DFT's layers of it, or of one with the same two or more atoms other than H, and steeply beyond the densest, which a small cell can make too sharp for a large ligand. Any other, and NH3, is raised by the layer's spreading pressure times its van der Waals footprint, and if it's volatile by at most its binding. Any attraction in DFT's layers is left out, unless single atoms gather into islands. A gas with a calculated vapour pressure counts as volatile above 1e-4 Pa, a sharp switch that can itself start or stop the growth. Only this cycle's own layers lend their curves, so another cycle on this face may crowd the same fragment differently. A molecule that may lie on top of the layer takes almost no room, so one that evaporates slowly can pile up past a layer. A metal complex's saddle is raised as its reactants are, and any other by the mean of its two sides. There are no hydrogen bonds between unlike species, so NH3 and H2O are hindered too much. In 5678 of our rev-vdW-DF2 calculations of a fragment or a saddle in a layer of another, made after this rule was chosen, the mean rise was 0.52 eV, and 0.80 eV by this rule, whose mean error was 0.50 eV (77% of the rises' mean size). 40% of those layers were of O, CO, Cl or F, and 75% on pure metals. A full layer can jam, since a step's products need their whole size in it, which can give a false lack of growth. Growth can be very sensitive to those sizes: making one residue 7% smaller cut one cycle's a hundredfold, and giving fragments that differ only in H their own sizes, in place of one, moved some onsets by over 200 K, in several functionals alike. The model also assumes that H crowds only H, that bare metal atoms crowd only each other, that a co-reactant's own O, N, halogen, Si, B, Al or Zn species crowd only each other (but for O beside a halide or oxide precursor), and that all the rest crowd each other. In DFT's layers those groups do crowd each other. The assumption stands in for a real layer's defects and for reactions on top of it, so the groups' amounts can add up to more than a real face holds. One further run has a single group. Where a layer was calculated in two cells, and its lone fragment binds more strongly in the wider one than in the narrower, that gain is left out, as is any smaller repulsion."}, "checks_against_measurements": ["This model missed our pass mark against published processes (70% of each outcome right, and temperatures within 50 K, better than guessing their median and 75% in order). So did an earlier version, whose cases guided its changes. It ran at its own doses, on flat faces, and is fitted to no case, but wasn't built blind to any. Growth counted, self-limited or not, at any temperature that the paper tried, unless one foreign solid stayed favoured. The figures are rev-vdW-DF2's. Its new cases are too few for a pass. Of 6 processes that grew the metal, it grew it in 3, but all of those are just old cases with one more dose. In 6 that grew an oxide or a nitride, it grew no metal, but nothing else either. For 7 precursors, its temperatures of decomposition were a mean 219 K from the published ones (42% of the absolute temperature; +162 K with its sign), or 120 K (23%; +40 K) if their carbon can become graphite, against 85 K for guessing their median. Many of the published ones are only upper bounds, and one is disputed. On the old cases, which are no test of the changes, it grew the metal in 19 of the 24 that did (RPBE in 4, and rev-vdW-DF2 in 2 if every adsorbate crowds every other), and wrongly in 3 of the 11 that didn't. It was off by 78 K (16%; +58 K) in 18 lowest reported temperatures of growth, against 47 K for guessing, and by 267 K (50%; +255 K) in 8 of decomposition, or 126 K (24%; +37 K) with graphite, against 86 K. Temperatures outside 50 to 650 °C count as those ends, and without graphite 9 of the 15 precursors didn't decompose below 650 °C. Most of the processes that grew the metal burn the ligands of Ru, Rh or Ir, and none confirms the model's growth from a chloride, or of a silicide or an aluminide.", "Against the tabulated enthalpies of 26 whole reactions of 12 precursors (halides, carbonyls and RuO₄), for each molecule of precursor, the mean absolute error was 1.57 eV (47% of the mean size) in rev-vdW-DF2, 1.59 (47%) in r²SCAN+rVV10, 1.94 (57%) in optB88-vdW and 1.76 (52%) in RPBE. Every one was too far uphill in every method, so the methods' spread doesn't show this error. VASP repeated three of them in all but RPBE, and was a further 0.05 to 0.36 eV uphill (2% to 13% of the error). In rev-vdW-DF2, 93 differences between them of over 0.3 eV (5.1 on average) were 15% off, and 95% had the right sign. So rev-vdW-DF2 missed our pass mark (0.5 eV and 15%). For 3 that burn two precursors' ligands, the mean absolute error was 5.53 eV (8.9% of the mean size) in rev-vdW-DF2, 4.46 (7.1%) in r²SCAN+rVV10, 5.67 (9.1%) in optB88-vdW and 4.88 (7.8%) in RPBE. So rev-vdW-DF2 missed our pass mark (the same).", "Against 15 barriers of small molecules on Ru, Rh, Ir and NiAl, derived from measurements (three are those of functionals that match molecular beams, one of them RPBE), the mean absolute error was 0.41 eV (46% of the mean size) in rev-vdW-DF2, 0.50 (55%) in r²SCAN+rVV10, 0.35 (39%) in optB88-vdW and 0.16 (18%) in RPBE. On average rev-vdW-DF2 put the 7 from the gas 0.56 eV (77%) too low, the 5 splittings on the surface 0.29 eV (31%) too low and the 3 recombinations 0.28 eV (22%) too high. In rev-vdW-DF2, 29 differences between them of over 0.2 eV (0.87 on average) were 58% off, and 86% had the right sign. So rev-vdW-DF2 missed our pass mark (0.2 eV and 25%, with differences under 50% off and 85% right in sign). RPBE met it. Trends between faces are barely tested. No measured case had a halogen, a precursor or a large ligand, or was on Mo or a silicide.", "Against 9 binding energies of H, O and small molecules on Ru, Rh and Ir, derived from measurements, the mean absolute error was 0.33 eV (29% of the mean size) in rev-vdW-DF2, 0.49 (43%) in r²SCAN+rVV10, 0.33 (29%) in optB88-vdW and 0.29 (25%) in RPBE. In rev-vdW-DF2, all of them were too strong. RPBE's error is mostly that of NH₃ and two alkanes, which it binds too weakly or not at all. In rev-vdW-DF2, 7 differences between them of over 0.2 eV (0.61 on average) were 25% off, and 100% had the right sign. So rev-vdW-DF2 missed our pass mark (0.2 eV and 25%, with differences under 50% off and 85% right in sign). Trends between faces are barely tested. No measured case had a halogen, a precursor or a large ligand, or was on Mo or a compound."], "this_network": {"fragments": 55, "steps": {"with a saddle": 63, "with no saddle on their lowest proposed path": 1, "with an estimated top": 3, "dropped, since a fragment of theirs falls apart by itself": 1}, "layers": 7}, "how_steps_are_given": "Each functional's list is the reaction energy and the barrier (electronic, in eV), and log10 of the rate constant per second at 200, 300 and 400 °C. All are for the bare face, and count from reactants that lie apart, so crowding changes them. A rate is the constant times each reactant's coverage, and a landing's is for one site at its dose's pressure. The bonds and the prefactor are rev-vdW-DF2's, and the prefactor goes with the electronic barrier at 300 °C. The lists of fastest steps rank only scissions, chosen transfers and desorption, and not additions or most other reverse steps, which may be faster.", "cycle": {"simulation": "rev-vdW-DF2's at 225 °C", "outcome": "unlimited growth", "its last cycle's balance for each Rh atom, to two figures, without traces but with side reactions, which an endless supply of gas can make huge": "[RhCl3]2(g) + 0.11 chd(g) → Rh(s) + 1.1 RhCl3(g) + 0.11 C6H6(g) + 1.4 Cl2(g) + 0.22 HCl(g)", "doubt": "For its gases to leave at 225 °C, the model's crowding has to weaken their binding: Cl2's by at least 2.6 eV and RhCl3's by at least 3.0 eV. On a real face they may stay, or react in another way.", "route": "One closed route along that cycle's net flows, for one unit of Rh. Others run beside it, so its net reaction needn't be the balance. On balance this route takes up no chd.", "net": {"reaction": "1/2 [RhCl3]2(g) → Rh(s) + 3/2 Cl2(g)", "electronic energy, and free energy at 200, 300 and 400 °C with each gas at 1 bar, in eV": {"rev-vdW-DF2": [0.88, 0.34, 0.24, 0.14], "r²SCAN+rVV10": [1.26, 0.71, 0.61, 0.51], "optB88-vdW": [1.01, 0.47, 0.37, 0.27], "RPBE": [1.12, 0.58, 0.48, 0.37]}, "agreement": "The functionals agree on the sign at 300 °C, where they differ by up to 0.37 eV, or 87% of its mean size.", "by_other_methods": {"about": "Enthalpy at 298 K, partly from measurement. The gases and the solid's free atoms are in each method, in Gaussians, with rev-vdW-DF2's vibrations. The atoms condense by their elements' measured enthalpies of sublimation (CRC Handbook, 2000), and a compound forms from its elements in rev-vdW-DF2. It has no spin–orbit coupling, whose lowering of a heavy atom would put deposition further downhill. No rate or simulation uses it. Against the tabulated enthalpies of 12 reductions of gaseous halides and oxides by H₂, the mean absolute error was 0.46 eV (20% of the mean size) in ωB97M-V, 0.55 (23%) in ωB97M(2) and 0.35 (15%) in CCSD(T). So ωB97M-V missed our pass mark (0.5 eV and 15%). On the 26 reactions by which the slabs' methods were checked, the mean absolute error was 0.72 eV (21% of the mean size) in ωB97M-V, 0.85 (25%) in ωB97M(2) and 0.32 (9.4%) in CCSD(T). On the 3 that burn ligands, the mean absolute error was 1.68 eV (2.7% of the mean size) in ωB97M-V, 1.68 (2.7%) in ωB97M(2) and 0.32 (2.1%) in CCSD(T) (on the 1 that gave a value). No scored case had Rh or Ir.", "enthalpy_at_25_°C_eV": {"CCSD(T)": 0.45, "ωB97M-V": 0.31, "ωB97M(2)": 0.72}}}, "doses": [{"dose": "RhCl3", "sum": "1/2 [RhCl3]2(g) → Rh(s) + 3/2 Cl2(g)", "steps": [{"step": "[RhCl3]2(g) → 2 RhCl3*", "times": "1/2", "rev-vdW-DF2": [-7.93, 0.0, 3.6, 3.5, 3.3], "r²SCAN+rVV10": [-8.68, 0.0, 3.6, 3.5, 3.4], "optB88-vdW": [-7.87, 0.0, 3.6, 3.5, 3.3], "RPBE": [-4.94, 0.0, 2.7, 0.6, -0.9]}, {"step": "RhCl3* → RhCl2* + Cl*, with no saddle by assumption", "note": "Many starts of RhCl3* fell apart as they relaxed on the learned potential PET-MAD, so the simulation lets it split and rejoin with no saddle, beside any path that has one. DFT didn't test that.", "reaction_energy_eV": {"rev-vdW-DF2": -0.32, "r²SCAN+rVV10": -0.42, "optB88-vdW": -0.25, "RPBE": -0.26}}, {"step": "RhCl2* → RhCl* + Cl*", "rev-vdW-DF2": [0.17, 0.32, 9.2, 9.8, 10.2], "r²SCAN+rVV10": [0.16, 0.32, 9.2, 9.8, 10.2], "optB88-vdW": [0.18, 0.31, 9.3, 9.9, 10.3], "RPBE": [0.17, 0.29, 9.5, 10.1, 10.5], "bonds_at_the_saddle": "Rh–Cl 3.07 Å", "log10_prefactor": 12.6}, {"step": "RhCl* → Rh* + Cl*", "rev-vdW-DF2": [-0.02, 0.23, 10.1, 10.5, 10.8], "r²SCAN+rVV10": [-0.03, 0.24, 10.0, 10.4, 10.8], "optB88-vdW": [0.03, 0.26, 9.7, 10.2, 10.6], "RPBE": [0.07, 0.32, 9.2, 9.7, 10.2], "bonds_at_the_saddle": "Rh–Cl 2.86 Å", "log10_prefactor": 12.5}, {"step": "2 Cl* → Cl2(g)", "times": "3/2", "note": "No minimum was found for Cl2*, whose pieces stand for it.", "rev-vdW-DF2": [4.38, 4.38, -30.0, -22.0, -16.4], "r²SCAN+rVV10": [5.01, 5.01, -36.7, -27.6, -21.2], "optB88-vdW": [4.31, 4.31, -29.2, -21.4, -15.9], "RPBE": [3.31, 3.31, -18.7, -12.7, -8.5], "log10_prefactor": 16.4}, {"step": "Rh* → Rh(s)", "reaction_energy_eV": {"rev-vdW-DF2": -1.55, "r²SCAN+rVV10": -1.62, "optB88-vdW": -1.47, "RPBE": -1.36}}]}]}, "competing_reactions": {"fastest_steps_of_each_reactant_and_ligand": {"RhCl3*": [{"step": "RhCl3* → RhCl2* + Cl*, with no saddle by assumption", "values": "as above"}, {"step": "RhCl3* → RhCl2* + Cl*", "rev-vdW-DF2": [-0.32, 0.36, 7.6, 8.3, 8.8], "r²SCAN+rVV10": [-0.42, 0.28, 8.5, 9.1, 9.4], "optB88-vdW": [-0.25, 0.37, 7.6, 8.2, 8.7], "RPBE": [-0.26, 0.42, 7.0, 7.8, 8.4], "bonds_at_the_saddle": "Rh–Cl 2.40 Å", "log10_prefactor": 11.5}, {"step": "RhCl3* + H* → RhCl2* + HCl*", "note": "Its top isn't a converged saddle, but is held where a learned potential's was.", "rev-vdW-DF2": [1.2, 1.29, -0.1, 2.4, 4.1], "r²SCAN+rVV10": [1.31, 1.43, -1.6, 1.1, 3.1], "optB88-vdW": [1.18, 1.23, 0.6, 2.9, 4.6], "RPBE": [1.02, 1.02, 3.2, 5.1, 6.5], "log10_prefactor": 13.7}, {"step": "RhCl3* → RhCl3(g)", "rev-vdW-DF2": [4.92, 4.92, -34.0, -25.0, -18.8], "r²SCAN+rVV10": [5.32, 5.32, -38.2, -28.5, -21.7], "optB88-vdW": [4.88, 4.88, -33.6, -24.7, -18.5], "RPBE": [3.1, 3.1, -14.5, -9.0, -5.1], "log10_prefactor": 18.2}], "chd*": [{"step": "chd* → cyclo[CH2CHCHCHCHCH]* + H*", "rev-vdW-DF2": [-0.62, 0.29, 10.2, 10.7, 11.1], "r²SCAN+rVV10": [-0.73, 0.28, 10.3, 10.8, 11.1], "optB88-vdW": [-0.52, 0.32, 9.9, 10.4, 10.8], "RPBE": [-0.45, 0.31, 10.0, 10.5, 10.9], "bonds_at_the_saddle": "C–H 1.14 Å", "log10_prefactor": 13.3}, {"step": "chd* → chd(g)", "rev-vdW-DF2": [2.4, 2.4, -7.2, -2.7, 0.4], "r²SCAN+rVV10": [2.81, 2.81, -11.5, -6.3, -2.7], "optB88-vdW": [2.3, 2.3, -6.1, -1.9, 1.1], "RPBE": [0.7, 0.7, 11.0, 12.2, 13.1], "log10_prefactor": 18.4}]}, "the_precursor_alone": {"about": "One dose and purge of the precursor on the clean face at 400 °C, in rev-vdW-DF2's simulation.", "gases_given_off_less_taken_up_per_nm2": {"Cl2(g)": 120, "[RhCl3]2(g)": -34, "RhCl3(g)": -18, "Cl(g)": 0.0066}, "left_on_each_nm2": {"Cl*": 7.1}, "doubt": "For its gases to leave at 400 °C, the model's crowding has to weaken their binding: Cl2's by at least 2.1 eV. On a real face they may stay, or react in another way.", "one_of_its_routes": "[RhCl3]2(g) → 2 Rh(s) + 3 Cl2(g)", "steps": [{"step": "[RhCl3]2(g) → 2 RhCl3*", "values": "as above"}, {"step": "RhCl3* → RhCl2* + Cl*, with no saddle by assumption", "times": "2", "values": "as above"}, {"step": "RhCl2* → RhCl* + Cl*", "times": "2", "values": "as above"}, {"step": "RhCl* → Rh* + Cl*", "times": "2", "values": "as above"}, {"step": "2 Cl* → Cl2(g)", "times": "3", "values": "as above"}, {"step": "Rh* → Rh(s)", "times": "2", "values": "as above"}]}, "by_thermodynamics": {"about": "Each reactant's most favourable overall reaction by itself or with the film, whatever its rate, among the calculated solids and this network's gases, by rev-vdW-DF2's free energy at 300 °C.", "RhCl3": "none", "chd": {"reaction": "chd(g) → 4 C(s) + 2 CH4(g)", "electronic energy, and free energy at 200, 300 and 400 °C with each gas at 1 bar, in eV": {"rev-vdW-DF2": [-2.61, -3.19, -3.29, -3.38], "r²SCAN+rVV10": [-2.76, -3.33, -3.44, -3.53], "optB88-vdW": [-2.65, -3.22, -3.32, -3.42], "RPBE": [-2.14, -2.71, -2.81, -2.91]}, "agreement": "The functionals agree on the sign at 300 °C, where they differ by up to 0.63 eV, or 20% of its mean size."}}, "decomposition_in_the_gas": {"method": "Single points in Gaussian bases in our DFT code, on PBE0-D3(BJ) structures, for the single steps that a search with the learned potential OrbMol-v2 found likeliest. Saddles have transition-state theory's rates, and bonds that break without one a ceiling, from rejoining at every collision. The rates are for 10 Pa of the vapour in 100 Pa of N2, and are forward ones alone, so less is lost where the products rejoin. Surfaces, chains and routes of several steps aren't counted, and can be far faster. Against 5 measured rates of silanes' and aluminium alkyls' eliminations at high pressure, the rates were off by a mean factor of 18.1 in ωB97M-V, 19.8 in PBE0-D3(BJ) and 86.0 in r²SCAN-D4. As free-energy barriers, in ωB97M-V, 8 differences between them of over 0.2 eV (0.68 on average) were 29% off, and 100% had the right sign. So ωB97M-V missed our pass mark (tenfold, with differences under 50% off and 85% right in sign). No transition metal's rate was checked, nor the slowing at low pressure. These rates aren't in the simulation.", "RhCl3": {"fastest_at_400_°C": "RhCl3 → RhCl2 + Cl", "doubts": ["These are the rates of the route through single RhCl3 alone, and neither the vapour's rate nor a ceiling on it: at 300 °C it's mostly oligomers, which may decompose far faster by themselves.", "Some of these results are doubtful; see the notes after them."], "log10 of the calculated channels' forward rate per second at 200, 300 and 400 °C": {"ωB97M-V": [-12.2, -7.0, -3.5], "PBE0-D3(BJ)": [-12.3, -7.2, -3.6], "r²SCAN-D4": [-15.4, -9.7, -5.8], "ωB97M(2)": [-15.4, -9.7, -5.7], "CCSD(T)": [-13.5, -8.1, -4.4]}, "notes_on_the_results": {"doubts": ["The splitting of Rh2Cl6 isn't counted as decomposition. In ωB97M-V, under 0.1% of the formula units in 10 Pa are single RhCl3 at 100 °C, and 17.1% at 400 °C. The total lacks their reactions with each other, and the oligomers' own channels.", "The fastest channel, RhCl3 → RhCl2 + Cl, needs a change of spin, so its real rate may be lower by many powers of ten."]}}, "chd": {"fastest_at_400_°C": "chd → cyclo[CH2CHCHCHCHCH] + H", "doubts": ["A molecule with a ring or a multiple bond often falls apart fastest by a shift of hydrogen, a retro-ene step or its ring's opening, which the total lacks."], "log10 of a ceiling on the calculated channels' forward rate per second at 200, 300 and 400 °C": {"ωB97M-V": [-17.9, -11.9, -7.6], "PBE0-D3(BJ)": [-15.8, -10.2, -6.2], "r²SCAN-D4": [-14.8, -9.3, -5.4], "ωB97M(2)": [-18.4, -12.3, -7.9], "CCSD(T)": [-18.5, -12.3, -8.0]}}}}, "simulated_growth": {"about": "Simulated every 25 °C. Growth is the metal's atoms a nm² in the last cycle, and counts from 0.15. It's unlimited, as in chemical vapour deposition, if it's over 30 or if a dose of the precursor by itself still deposits over a quarter as much after 200 to 1,900 s of it, on the shared steps, which lack any traps or routes that this cycle's add. That deposit may then still be changing, by tenfold or more. What one reactant deposits otherwise is named at about that share, and etching is a net loss of the metal. Such rates assume an endless supply of gas. Self-limited growth needn't be saturated, since the cycle may clear the residues that stop a reactant by itself. A window is where growth is self-limited, the metal's share of the deposit is within 9 at.% of the film's, the precursor doesn't go on depositing with its residues, and no foreign solid is named. One is named only if it's favoured at the end of every dose (in unlimited growth, of the precursor's), among the elements and the incomplete set of compounds, nearly all binary, that were calculated. The face also has to hold over one atom a nm² of each of its foreign elements, even if only in whole ligands, so a solid may be favoured within a window too. Of several, the one that gains most for each of its atoms is named, though another may be more stable. All four functionals put every checked deposition from a halide, a carbonyl or RuO4 too far uphill, by about half of its enthalpy's mean size, so a lack of growth, or etching, may be false even where they agree.", "doubt": "In rev-vdW-DF2, if it is as volatile as RhI3, RhCl3's dose is over 10,000 times its vapour pressure at 50 to 575 °C, so it would probably just condense there. The model doesn't let it, so any growth there may be false. ", "rev-vdW-DF2": {"outcomes": {"50 to 200 °C": "no growth of Rh", "225 °C": "unlimited growth", "250 to 350 °C": "no growth of Rh, with solid C favoured", "375 to 425 °C": "unlimited growth, with solid C favoured", "450 to 525 °C": "no growth of Rh, with solid C favoured", "550 to 650 °C": "unlimited growth, with solid C favoured"}, "°C": [100, 150, 200, 250, 300, 350, 400], "Rh in a cycle": [0, 0, 0.038, 0.019, 0.021, 0.12, 0.94], "Rh from the precursor alone": [0, 0, 0.014, 0.25, 1.9, 11, 83], "still_changing_in_the_last_cycle": "450 to 525 °C", "at_200_°C_where_the_cycles_give_no_growth": {"left_on_each_nm2": {"RhCl3*": 3.2, "Cl*": 0.17}, "most_limiting_step": "RhCl* → Rh* + Cl*, in the dose and purge of chd. Its barrier on the bare face is 0.23 eV. Made ten times faster both ways, it raises the growth a few cycles later from 0.038 to 0.078, the most of 10 tried that pile up no residue. Over the last 20 of 200 more cycles the mean growth is 0.078 with that haste, and 0.038 without. It makes a bare adatom, which real growth may not need."}}, "r²SCAN+rVV10": {"outcomes": {"50 to 225 °C": "no growth of Rh", "250 to 400 °C": "no growth of Rh, with solid C favoured", "425 to 500 °C": "unlimited growth, with solid C favoured", "525 to 550 °C": "no growth of Rh, with solid C favoured", "575 to 650 °C": "unlimited growth, with solid C favoured"}, "°C": [100, 150, 200, 250, 300, 350, 400], "Rh in a cycle": [0, 0, 0, 0.066, 0.013, 0.015, 0.076], "Rh from the precursor alone": [0, 0, 0, 0.013, 0.33, 1.6, 4.5], "still_changing_in_the_last_cycle": "225 °C", "at_400_°C_where_the_cycles_give_no_growth": {"left_on_each_nm2": {"CCHCHC*": 4.4}, "most_limiting_step": "2 Cl* → Cl2(g), in the dose and purge of RhCl3. Its barrier on the bare face is 5.01 eV. Made ten times faster both ways, it raises the growth a few cycles later from 0.076 to 0.17, the most of 18 tried that pile up no residue. Over the last 20 of 200 more cycles the mean growth is 0.17 with that haste, and 0.076 without."}}, "optB88-vdW": {"outcomes": {"50 to 225 °C": "no growth of Rh", "250 °C": "unlimited growth", "275 to 550 °C": "no growth of Rh, with solid C favoured", "575 to 650 °C": "unlimited growth, with solid C favoured"}, "°C": [100, 150, 200, 250, 300, 350, 400], "Rh in a cycle": [0, 0, 0.021, 0.38, 0.015, 0, 0], "Rh from the precursor alone": [0, 0, 0.0075, 0.18, 1.3, 8.2, 54], "at_225_°C_where_the_cycles_give_no_growth": {"left_on_each_nm2": {"RhCl3*": 3.0, "Cl*": 0.39}, "most_limiting_step": "RhCl* → Rh* + Cl*, in the dose and purge of chd. Its barrier on the bare face is 0.26 eV. Made ten times faster both ways, it raises the growth a few cycles later from 0.12 to 0.24, the most of 6 tried that pile up no residue. Over the last 20 of 200 more cycles the mean growth is 0.24 with that haste, and 0.12 without. It makes a bare adatom, which real growth may not need."}}, "RPBE": {"outcomes": {"50 to 125 °C": "no growth of Rh", "150 to 400 °C": "unlimited growth", "425 to 650 °C": "unlimited growth, with solid C favoured"}, "°C": [100, 150, 200, 250, 300, 350, 400], "Rh in a cycle": [0.0098, 0.83, 2.0, 5.4, 40, 230, 910], "Rh from the precursor alone": [0.0055, 0.41, 2.0, 5.4, 40, 230, 960], "at_125_°C_where_the_cycles_give_no_growth": {"left_on_each_nm2": {"Cl*": 2.7, "RhCl3*": 1.8}, "most_limiting_step": "2 Cl* → Cl2(g), in the dose and purge of RhCl3. Its barrier on the bare face is 3.31 eV. Made ten times faster both ways, it raises the growth a few cycles later from 0.14 to 0.34, the most of 4 tried that pile up no residue. Over the last 20 of 200 more cycles the mean growth is 0.34 with that haste, and 0.14 without."}}, "rev-vdW-DF2, if every adsorbate crowds every other": {"50 to 200 °C": "no growth of Rh", "225 to 300 °C": "unlimited growth", "325 °C": "no growth of Rh, with solid C favoured", "350 to 650 °C": "unlimited growth, with solid C favoured"}, "rev-vdW-DF2, if a metal atom can join or leave the film with one halogen, as at a kink": {"50 to 200 °C": "no growth of Rh", "225 to 250 °C": "unlimited growth", "275 to 350 °C": "no growth of Rh, with solid C favoured", "375 to 425 °C": "unlimited growth, with solid C favoured", "450 to 525 °C": "no growth of Rh, with solid C favoured", "550 to 650 °C": "unlimited growth, with solid C favoured"}}, "one_simulated_cycle": {"about": "Cycle 3 of rev-vdW-DF2's simulation at 225 °C, on each nm². Only the largest amounts are given.", "doses": [{"dose": "RhCl3", "gases_given_off_less_taken_up": {"Cl2(g)": 0.25, "[RhCl3]2(g)": -0.19, "RhCl3(g)": 0.15}, "left_after_its_purge": {"RhCl3*": 3.1, "Cl*": 0.26}}, {"dose": "chd", "gases_given_off_less_taken_up": {"RhCl3(g)": 0.045, "HCl(g)": 0.04, "C6H6(g)": 0.02, "chd(g)": -0.02}, "left_after_its_purge": {"RhCl3*": 3.0, "Cl*": 0.53}}]}, "simulated_window_up_to_400_°C": {"rev-vdW-DF2": "none", "r²SCAN+rVV10": "none", "optB88-vdW": "none", "RPBE": "none", "agreement": "No functional has one.", "rev-vdW-DF2, if every adsorbate crowds every other": "none", "rev-vdW-DF2, if a metal atom can join or leave the film with one halogen, as at a kink": "none"}}